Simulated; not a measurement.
{"formula": "SrGa2P2", "space_group": "P2/m", "property": "Bader charges", "method": {"name": "r²SCAN, with Bader's analysis of the density", "program": "our DFT code", "known_error": "In our tests on over 100 crystals, our DFT code's and VASP's mean charges of an element differed by 0.01 e in the median, and by about 0.3 e at most, in perchlorates, where our DFT code's match a calculation with all the electrons."}, "notes": ["Sites are numbered by element in the order of the structure's list, and are given only where an element's atoms differ by 0.05 e or more.", "A Bader charge is not an oxidation state: in a salt it's usually smaller, and in an alloy it also counts how the atoms share the space.", "Our own script averages the atoms' charges, and gives any maximum of the density on a bond between two like atoms of a non-metal or metalloid to those atoms."], "values": {"mean_charges_e": {"Sr": 1.44, "Ga": 0.6, "P": -1.31}, "charges_of_unlike_sites_e": {"Ga1": 0.58, "Ga2": 0.65, "Ga3": 0.59, "Ga4": 0.57}, "mean_basin_volumes_Å3": {"Sr": 19.1, "Ga": 17.4, "P": 29.0}}, "structure": {"cell": {"a": 9.408, "b": 3.916, "c": 12.215, "beta": 96.23}, "sites": [["Sr", "1a", 0, 0, 0], ["Sr", "1g", 0.5, 0, 0.5], ["Sr", "2n", 0.1963, 0.5, 0.2786], ["Ga", "2m", 0.111, 0, 0.5659], ["Ga", "2m", 0.3975, 0, 0.0548], ["Ga", "2n", 0.1986, 0.5, 0.8269], ["Ga", "2n", 0.3998, 0.5, 0.7217], ["P", "2m", 0.0586, 0, 0.759], ["P", "2m", 0.4468, 0, 0.2538], ["P", "2n", 0.244, 0.5, 0.0246], ["P", "2n", 0.2609, 0.5, 0.5396]], "relaxed_in": "r²SCAN", "starting_structure": "a calculated one from the Open Quantum Materials Database"}, "ground_state": {"method": "r²SCAN", "program": "our DFT code", "energy_above_hull_meV_per_atom": 0, "magnetic_order": "none"}, "notes_on_the_results": {"notes": ["The remaining notes are on the crystal's structure and ground state.", "At its size, the gap in r²SCAN is typically 20 to 40% too narrow, by our tests, and can be under half the real one."]}, "run_times": {"this_property": ["Our DFT code, r²SCAN single point with Bader charges (20 atoms, 84 k-points): 14 s on 16 vCPUs (AMD EPYC)."]}}